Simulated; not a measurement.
{"material": "amorphous HfSrO₃ on InGaP₂", "family": "amorphous insulators on silicon, germanium and other cubic channels", "design": {"channel": "InGaP2", "host": "Hf", "guest": "Sr", "share": 0.5, "nitrogen": 0}, "what": "one cell of amorphous HfSrO₃", "formula": "Hf20Sr20O60", "method": "Quenched from the melt with the learned potential PET-MAD, which also gave the vibrations, and relaxed with its cell in r²SCAN (our DFT code). The gap with vibrations is from one snapshot, so its difference from the gap at rest is noisy. A gap is at Γ. It passes over one filled level for every 20 anions, and up to as many empty ones that are spread over fewer than ten atoms. The optical permittivity is from r²SCAN in VASP.", "check_against_measurements": {"summary": "This method failed its check, against internal photoemission from one group on 12 channels and photoemission from seven groups on silicon. Between channels, a change in the insulator's conduction edge over the channel's valence edge was 0.68 eV off (root mean square), where 0.5 was allowed and predicting no change gives 0.70. A change of insulator was 0.69 eV off for electrons, against 0.64, and 0.87 for holes, against 0.92. Without silica, both were about twice as far off as predicting no change. Against internal photoemission, the conduction edges of insulators other than silica lay 0.5 eV too low on silicon, on average, and 0.5 eV too high on germanium. Barriers for holes were 0.7 eV too high on average, and Al₂O₃'s and HfO₂'s on silicon 0.9 to 2.3 eV too high. Nine of the alloy channels weren't compared, SiGe among them. The channel's gap, which the barrier for electrons subtracts, is unchecked, as are the density, the permittivity and the bonds.", "properties": {}}, "caveats": ["By our own rule, a cell is partly crystallised if its cations' strongest Bragg peak is over half a perfect crystal's. Glassy ones have 0.15 to 0.4 of it, and some lie between.", "The hybrid's gaps of these glasses can miss those of real films by about 2 eV either way. Silica's is 9.9 eV against a measured 8.9 (Afanas'ev and Stesmans, 2000)."], "quench_ps": 13.8, "partly_crystallised": false, "density_g_cm3": 6.478, "optical_permittivity_zz": 3.403, "gap_ev": {"r2scan": 3.835, "hse06": 4.825, "dielectric_dependent_pbe0": 5.952, "dielectric_dependent_pbe0_with_vibrations": 5.731}, "cations": {"Hf": {"anions_around": 5.65, "median_bond_angstrom": 2.087}, "Sr": {"anions_around": 6.35, "median_bond_angstrom": 2.565}}, "largest_force_left_ev_angstrom": 0.034, "structure_from_learned_potential": {"lattice_angstrom": [[11.847, 0.0, 0.0], [0.0, 11.847, 0.0], [0.0, 0.0, 11.847]], "sites_fractional": [["O", 0.165, 0.9559, 0.4617], ["Sr", 0.3752, 0.1309, 0.7288], ["O", 0.5963, 0.4714, 0.2565], ["O", 0.8382, 0.824, 0.9359], ["Hf", 0.2066, 0.537, 0.235], ["Sr", 0.0683, 0.7683, 0.4115], ["O", 0.813, 0.2148, 0.2655], ["Sr", 0.4907, 0.8088, 0.6723], ["O", 0.609, 0.5732, 0.0457], ["O", 0.8115, 0.6982, 0.7256], ["Hf", 0.1257, 0.02, 0.3169], ["O", 0.6053, 0.7411, 0.8327], ["Sr", 0.8637, 0.8961, 0.1333], ["O", 0.5454, 0.624, 0.624], ["O", 0.7998, 0.4428, 0.3662], ["Hf", 0.5718, 0.6412, 0.204], ["Hf", 0.6683, 0.5811, 0.7377], ["Hf", 0.5307, 0.2081, 0.4525], ["O", 0.5259, 0.2197, 0.9022], ["Hf", 0.5989, 0.4373, 0.956], ["O", 0.1437, 0.3993, 0.1283], ["O", 0.3179, 0.7084, 0.7492], ["Sr", 0.8742, 0.3543, 0.9206], ["Hf", 0.6587, 0.0978, 0.2365], ["O", 0.3528, 0.0978, 0.0441], ["O", 0.1292, 0.9785, 0.801], ["O", 0.8543, 0.4602, 0.1559], ["O", 0.2128, 0.4716, 0.8218], ["O", 0.2099, 0.6966, 0.2864], ["Sr", 0.8774, 0.3772, 0.5514], ["Sr", 0.1324, 0.7918, 0.1057], ["O", 0.0242, 0.9095, 0.2579], ["Hf", 0.3925, 0.2619, 0.9925], ["O", 0.5413, 0.7071, 0.3601], ["O", 0.9889, 0.5295, 0.9381], ["O", 0.1971, 0.2148, 0.6447], ["O", 0.3898, 0.2751, 0.1688], ["O", 0.3956, 0.5515, 0.2117], ["O", 0.8602, 0.1773, 0.5509], ["Sr", 0.3771, 0.8087, 0.2895], ["Hf", 0.8665, 0.8017, 0.5928], ["Hf", 0.8872, 0.5885, 0.2834], ["Hf", 0.9893, 0.8945, 0.8666], ["O", 0.9538, 0.6933, 0.174], ["O", 0.5316, 0.4965, 0.8119], ["O", 0.2088, 0.5988, 0.0645], ["Sr", 0.1521, 0.1107, 0.9788], ["O", 0.736, 0.6787, 0.2292], ["Hf", 0.1343, 0.474, 0.9801], ["Sr", 0.7163, 0.0864, 0.6574], ["O", 0.8829, 0.9449, 0.4921], ["O", 0.7718, 0.9829, 0.2872], ["O", 0.6687, 0.1069, 0.426], ["O", 0.5296, 0.1709, 0.6114], ["O", 0.6458, 0.9951, 0.8539], ["O", 0.7317, 0.4798, 0.626], ["O", 0.2813, 0.2472, 0.8709], ["Sr", 0.4002, 0.6357, 0.984], ["Hf", 0.675, 0.1457, 0.9369], ["O", 0.7415, 0.4956, 0.8749], ["O", 0.7076, 0.062, 0.0786], ["O", 0.6921, 0.8683, 0.6304], ["Hf", 0.728, 0.8488, 0.8072], ["O", 0.2643, 0.9619, 0.2258], ["O", 0.0438, 0.5186, 0.318], ["Sr", 0.0501, 0.0356, 0.6109], ["O", 0.0176, 0.1429, 0.3854], ["Hf", 0.3549, 0.1079, 0.2181], ["Sr", 0.6257, 0.5333, 0.4624], ["O", 0.0145, 0.9679, 0.0117], ["Sr", 0.2231, 0.2551, 0.4443], ["O", 0.8827, 0.9304, 0.734], ["O", 0.025, 0.7726, 0.6179], ["O", 0.1915, 0.1687, 0.2472], ["Sr", 0.8209, 0.6279, 0.0166], ["O", 0.2992, 0.8263, 0.9784], ["O", 0.2755, 0.4184, 0.3391], ["Hf", 0.8539, 0.093, 0.4084], ["O", 0.3882, 0.149, 0.3904], ["Sr", 0.381, 0.5267, 0.6915], ["O", 0.0668, 0.2955, 0.9094], ["O", 0.8604, 0.6995, 0.4435], ["O", 0.4924, 0.7655, 0.1241], ["O", 0.3797, 0.9413, 0.7849], ["O", 0.7859, 0.1951, 0.8329], ["Sr", 0.7004, 0.8271, 0.3894], ["Hf", 0.2496, 0.8409, 0.8246], ["Sr", 0.4759, 0.929, 0.9987], ["Hf", 0.7307, 0.3642, 0.2277], ["O", 0.4832, 0.3729, 0.445], ["Hf", 0.4373, 0.398, 0.2763], ["O", 0.0303, 0.4095, 0.6788], ["O", 0.6916, 0.3114, 0.0438], ["O", 0.0887, 0.7637, 0.8746], ["O", 0.5087, 0.0216, 0.2219], ["Sr", 0.012, 0.3144, 0.2476], ["Hf", 0.1447, 0.325, 0.7641], ["O", 0.5891, 0.2549, 0.2778], ["Sr", 0.0261, 0.6096, 0.7475], ["O", 0.4318, 0.4231, 0.9999]]}, "structure_after_r2scan": {"lattice_angstrom": [[11.621, 0.341, 0.037], [0.341, 11.667, -0.379], [0.037, -0.379, 11.901]], "sites_fractional": [["O", 0.1703, 0.9716, 0.4528], ["Sr", 0.4035, 0.111, 0.7398], ["O", 0.6046, 0.4776, 0.2743], ["O", 0.8253, 0.8205, 0.9387], ["Hf", 0.224, 0.5708, 0.256], ["Sr", 0.0461, 0.7997, 0.4045], ["O", 0.8111, 0.2003, 0.2541], ["Sr", 0.4796, 0.7825, 0.627], ["O", 0.5939, 0.5642, 0.0558], ["O", 0.808, 0.6861, 0.7263], ["Hf", 0.1239, 0.0546, 0.3248], ["O", 0.6017, 0.7276, 0.8459], ["Sr", 0.8633, 0.9003, 0.1331], ["O", 0.5601, 0.6001, 0.6294], ["O", 0.828, 0.4316, 0.3584], ["Hf", 0.5535, 0.6439, 0.2149], ["Hf", 0.6773, 0.5607, 0.7458], ["Hf", 0.5365, 0.2261, 0.4696], ["O", 0.5148, 0.2454, 0.924], ["Hf", 0.5833, 0.4212, 0.9567], ["O", 0.168, 0.3436, 0.046], ["O", 0.3254, 0.6817, 0.7378], ["Sr", 0.8815, 0.3315, 0.9212], ["Hf", 0.6547, 0.101, 0.2436], ["O", 0.349, 0.1148, 0.0484], ["O", 0.1107, 0.9579, 0.7977], ["O", 0.8578, 0.4588, 0.1493], ["O", 0.2094, 0.4653, 0.819], ["O", 0.2187, 0.7302, 0.3059], ["Sr", 0.905, 0.3473, 0.535], ["Sr", 0.1624, 0.8129, 0.1008], ["O", 0.9868, 0.9736, 0.2879], ["Hf", 0.3523, 0.2878, 0.0034], ["O", 0.5292, 0.723, 0.38], ["O", 0.9888, 0.5122, 0.9303], ["O", 0.2328, 0.1956, 0.6336], ["O", 0.3907, 0.2974, 0.1763], ["O", 0.4022, 0.5537, 0.2274], ["O", 0.8778, 0.1496, 0.5602], ["Sr", 0.3737, 0.8585, 0.3256], ["Hf", 0.8622, 0.7912, 0.6008], ["Hf", 0.8876, 0.5941, 0.2817], ["Hf", 0.9812, 0.8754, 0.8688], ["O", 0.9552, 0.7191, 0.2031], ["O", 0.5314, 0.486, 0.8129], ["O", 0.2036, 0.6049, 0.0891], ["Sr", 0.1487, 0.1013, 0.9515], ["O", 0.7275, 0.6733, 0.2322], ["Hf", 0.147, 0.4915, 0.9741], ["Sr", 0.7261, 0.0797, 0.6613], ["O", 0.8725, 0.9258, 0.4926], ["O", 0.757, 0.9738, 0.29], ["O", 0.6808, 0.122, 0.4334], ["O", 0.5377, 0.1864, 0.6235], ["O", 0.6124, 0.9946, 0.8575], ["O", 0.7611, 0.4598, 0.6331], ["O", 0.2778, 0.2329, 0.8594], ["Sr", 0.4231, 0.6501, 0.9475], ["Hf", 0.6576, 0.1447, 0.9491], ["O", 0.7358, 0.4733, 0.8855], ["O", 0.6833, 0.049, 0.0815], ["O", 0.6774, 0.8571, 0.6339], ["Hf", 0.7091, 0.8431, 0.8102], ["O", 0.2528, 0.9855, 0.2162], ["O", 0.0586, 0.5229, 0.2933], ["Sr", 0.064, 0.0521, 0.6288], ["O", 0.0127, 0.1842, 0.3953], ["Hf", 0.3508, 0.1359, 0.2211], ["Sr", 0.6645, 0.54, 0.4673], ["O", 0.0185, 0.9557, 0.0137], ["Sr", 0.209, 0.2965, 0.463], ["O", 0.867, 0.9157, 0.7418], ["O", 0.0257, 0.7556, 0.6124], ["O", 0.1916, 0.2025, 0.2667], ["Sr", 0.8052, 0.6196, 0.0179], ["O", 0.3076, 0.8443, 0.9497], ["O", 0.2847, 0.4498, 0.3649], ["Hf", 0.8632, 0.0785, 0.404], ["O", 0.3911, 0.1878, 0.3928], ["Sr", 0.3982, 0.4922, 0.6669], ["O", 0.0389, 0.2246, 0.8124], ["O", 0.8504, 0.6824, 0.4442], ["O", 0.4667, 0.7714, 0.1438], ["O", 0.3443, 0.9217, 0.7138], ["O", 0.7753, 0.1735, 0.8474], ["Sr", 0.6981, 0.8296, 0.3947], ["Hf", 0.2455, 0.8264, 0.7983], ["Sr", 0.4797, 0.9339, 0.0322], ["Hf", 0.737, 0.3603, 0.2252], ["O", 0.4982, 0.3959, 0.4729], ["Hf", 0.4466, 0.4052, 0.3022], ["O", 0.0858, 0.3983, 0.6232], ["O", 0.6932, 0.3043, 0.0535], ["O", 0.0928, 0.7426, 0.8689], ["O", 0.4984, 0.0289, 0.2366], ["Sr", 0.0231, 0.3264, 0.2307], ["Hf", 0.1598, 0.3053, 0.747], ["O", 0.589, 0.2664, 0.2908], ["Sr", 0.035, 0.5868, 0.7299], ["O", 0.4042, 0.4437, 0.992]]}, "run_times": ["r²SCAN and HSE06 on the channel's crystal in our DFT code (8 atoms): 85 s on 16 vCPUs (Intel Xeon).", "melt, quench and vibrations of the glass with PET-MAD, 6 runs (100 atoms): 870 to 2,480 s each on 4 vCPUs (AMD EPYC, Intel Xeon).", "r²SCAN relaxation of the glass in our DFT code, 6 runs (100 atoms): 321 to 1,198 s each on 16 vCPUs (AMD EPYC, Intel Xeon).", "levels of the glass in our DFT code, once with HSE06 and twice with dielectric-dependent PBE0, 6 runs (100 atoms): 383 to 1,085 s each on 16 vCPUs (AMD EPYC, Intel Xeon).", "melt and quench of the insulator on the channel with PET-MAD, 10 runs (225 atoms): 670 to 1,785 s each on 16 vCPUs (AMD EPYC, Intel Xeon).", "r²SCAN relaxation of the stack in our DFT code, 10 runs (225 atoms): 335 to 938 s each on 16 vCPUs (AMD EPYC, Intel Xeon)."]}